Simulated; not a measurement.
{"formula": "Sr3Sn4Sb", "space_group": "I4/mcm", "property": "plasma frequency and Fermi velocity", "method": {"name": "r²SCAN", "program": "The DFT code and BoltzTraP2 26.3.1", "known_error": "In our tests on 28 metals, its plasma frequencies missed the measured ones by 13% in the median and were mostly too high, most of all in the magnets Fe and FeSn, at 1.7 and 2.6 times the measured."}, "notes": ["BoltzTraP2 interpolated the bands from 726 irreducible k-points. The sums over the Fermi surface are at 300 K, without spin–orbit coupling. The plasma frequency is Drude's, unscreened. All electrons are taken to have one mean free path λ, which isn't calculated. Correlations that make electrons heavier are left out.", "The remaining notes are on the crystal's structure and ground state.", "r²SCAN puts grey tin, the reference for Sn, about 0.1 eV per atom too far below white tin, the metal (against the real difference in Mehl et al., arXiv:2010.07168). So a metal's formation energy can be about 0.1 eV too high for each Sn atom, as our fit to measured intermetallics also finds, with a wide scatter. That changes its energy above the hull only where elemental Sn is a competing phase."], "structure": {"cell": {"a": 8.968, "c": 12.803}, "sites": [["Sr", "4a", 0, 0, 0.25], ["Sr", "8h", 0.1666, 0.6666, 0], ["Sn", "16l", 0.1435, 0.6435, 0.3072], ["Sb", "4c", 0, 0, 0]], "relaxed_in": "r²SCAN", "starting_structure": "a calculated one, made by putting other elements into a structure from the Materials Project or the Crystallography Open Database and relaxing it with the learned potential PET-OMat"}, "values": {"plasma_frequency_eV": 1.99, "rms_fermi_velocity_1e5_m_per_s": 3.04, "resistivity_times_mean_free_path_1e-16_ohm_m2": 41.5, "lowest_plasma_frequency_eV": 1.83, "highest_plasma_frequency_eV": 2.07, "resistivity_times_mean_free_path_along_best_axis_1e-16_ohm_m2": 40.3, "resistivity_times_mean_free_path_along_worst_axis_1e-16_ohm_m2": 44.3}, "ground_state": {"method": "r²SCAN", "program": "dft", "energy_above_hull_meV_per_atom": 14, "magnetic_order": "none"}, "notes_on_the_results": {"notes": ["The plasma frequency is 2.07 eV in the ab plane and 1.83 along c, with a root mean square of 1.99. On their own k-mesh, these sums have 0.53 states per eV and atom at the Fermi level.", "The resistivity times λ is 40.3 × 10⁻¹⁶ Ω m² in the ab plane and 44.3 along c, with a harmonic mean of 41.5."]}, "run_times": {"this_property": ["r²SCAN single point with band energies, 9 runs (16 atoms, 5×5×5 k-mesh): from 13 s (bands at 22 k-points) to 72 s (bands at 726 k-points) on 16 vCPUs (AMD EPYC), summing to 5.7 min.", "BoltzTraP2, band interpolation and Boltzmann transport, 5 runs (16 atoms, 5 bands): from 3 s (22 irreducible k-points) to 8 s (726 irreducible k-points) on 4 vCPUs (AMD EPYC), summing to 20 s.", "Together these used 92 vCPU-minutes."]}}